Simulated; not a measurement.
{"molecule": "GaFBr", "what": "The cross section and rate for the ionisation of bromofluorogallium by electrons, with its polarisability, in the gas", "formula": "BrFGa", "about": "Each species is calculated as one molecule in vacuum, in its lowest form found. Molecules are chosen to fill series, and some have never been made.", "series": ["The ions of MFBr, in the gas", "The ions of GaBrX, in the gas", "The ions of GaFX, in the gas", "The ions of GaFₙBr, in the gas", "The ions of GaF₂₋ₙBrₙ, in the gas", "The ions of GaFBrₙ, in the gas"], "method": {"structure": "The lowest form found of the neutral, a doublet, from starts that the learned potential OrbMol-v2 proposed. It was relaxed in ωB97X-D3(BJ), in PySCF.", "cross_section": "The binary-encounter-Bethe (BEB) model of Kim and Rudd (Phys. Rev. A 50, 3954), a formula with no fitted constant, on the binding and kinetic energies of Hartree–Fock orbitals from PySCF 2.15.1. Those are in def2-TZVP. The level with the largest share (97%) of the orbital that ωB97X-D3(BJ)'s ion lacks is moved to ωB97M-V's vertical ionisation energy, as is any that lies above that, and the others keep Hartree–Fock's energies, which are often too deep. The rates depend strongly on those levels, so they're rougher than the peak. It's the total over all the ions that a collision gives, but leaves out excitation followed by autoionisation. Orbitals of like energies are listed together. Atoms beyond Ne have that basis uncontracted, and SBKJC core potentials, after Huo and Kim (Chem. Phys. Lett. 319, 576). Ionisation from those cores is left out.", "on_G₀W₀'s_levels": "The same sum, on ωB97X-D3(BJ)'s orbitals in that basis, with their binding energies from PySCF's G₀W₀ (density-fitted, by analytic continuation), and with no level moved. Each estimates a band of the photoelectron spectrum, without spin–orbit coupling, though beyond about 20 eV a real band often breaks up into satellites. Levels that DFT puts deeper than 40 eV only keep DFT's energies, and are marked so. A level's make-up is Löwdin's, in the free atoms' orbitals. Each spin has levels of its own, which only roughly stand for the ion's multiplets.", "dipole_and_polarisability": "ωB97M-V without its VV10 term, in PySCF, with all electrons in x2c-TZVPPall and diffuse functions. The polarisability is the electronic part alone, from the dipole in small static fields."}, "checks_against_measurements": ["On 13 measured peak cross sections of main-group molecules (etchants, CO2 and halides of Si, Ga, Ge and Sn), BEB on Hartree–Fock's levels is off by a mean of 1.54 Å² (20.6%), and it misses the limits that were set beforehand (20% in values, 50% in their differences, and 85% of those with the right sign). Its mean signed error is -9.8%, and its largest is 3.71 Å². Its differences between related molecules are 38% off, and 10 of the 11 that are clearly not zero have the right sign. On those 13, BEB on G₀W₀'s levels is off by 22.7%, and misses the limits too. On 7 more (alcohols, oxides of nitrogen and C2H2), which are too few to judge, the two are off by 12.5% and 20.6%, or 16.1% and 19.5% with a rough value for SiMe4.", "The rates, and the cross sections away from the peak, aren't checked.", "On 240 measured photoelectron bands up to 20 eV, of 50 small closed-shell molecules with no metal (matched in order), G₀W₀ is off by a mean of 0.24 eV (1.6%) and at most 1.0 eV, which passes the limit of 3% that was set beforehand. On 58 measured first bands of closed shells, many with heavy atoms, G₀W₀ is off by a mean of 0.15 eV (1.3%) and at most 0.5 eV, which passes the limit of 3% that was set beforehand. Radicals' aren't checked.", "On 16 measured polarisabilities (of hydrides, halides, three metallocenes and OsO4), ωB97M-V is off by a mean of 0.31 Å³ (3.6%), which passes the limit of 6% that was set beforehand, as do its trends. It had no case like this one, so this counts as unchecked."], "vertical_ionisation_energy_eV": {"ωB97M-V": 9.53, "PBE0-D3(BJ)": 9.55, "r²SCAN-D4": 9.63, "B2GP-PLYP-D3(BJ)": 9.48, "CCSD(T)": 9.47}, "Hartree–Fock_orbitals_[binding_eV,kinetic_eV,electrons]": [[10.0, 27.4, 1, "moved to the ionisation energy"], [11.8, 18.6, 4], [13.4, 29.0, 1], [14.7, 31.6, 1], [16.6, 82.1, 4], [17.6, 73.1, 1], [18.5, 72.1, 1], [27.7, 19.5, 1], [28.3, 20.7, 1], [33.7, 350.0, 10], [41.6, 108.1, 2], [124.9, 166.7, 6], [180.8, 88.6, 2], [714.2, 1013.4, 2]], "BEB_cross_section_Å²": {"10 eV": 0.0371, "12 eV": 0.247, "15 eV": 1.23, "20 eV": 2.93, "30 eV": 5.16, "50 eV": 6.99, "70 eV": 7.42, "100 eV": 7.28, "200 eV": 5.99, "500 eV": 3.75, "1000 eV": 2.37}, "its_peak": {"eV": 76, "Å²": 7.43}, "BEB_rate_coefficient_for_Maxwellian_electrons_m³_per_s": {"kT = 2 eV": {"value": 1.9e-16, "with_the_methods'_highest_and_lowest_ionisation_energies": [1.8e-16, 1.9e-16]}, "kT = 3 eV": {"value": 1.6e-15, "with_the_methods'_highest_and_lowest_ionisation_energies": [1.6e-15, 1.6e-15]}, "kT = 5 eV": {"value": 1e-14, "with_the_methods'_highest_and_lowest_ionisation_energies": [1e-14, 1e-14]}, "kT = 10 eV": {"value": 5.3e-14, "with_the_methods'_highest_and_lowest_ionisation_energies": [5.2e-14, 5.3e-14]}}, "on_G₀W₀'s_levels": {"G₀W₀_levels_[binding_eV,kinetic_eV,electrons,make-up]": [[9.5, 33.2, 1, "40% Ga 4s, 28% Br 4p"], [11.4, 20.2, 4, "94% Br 4p"], [12.9, 43.0, 1, "54% Br 4p, 26% F 2p"], [13.7, 54.4, 1, "43% F 2p, 39% Br 4p"], [14.4, 82.3, 3, "93% F 2p"], [14.5, 72.7, 1, "78% F 2p"], [15.9, 63.4, 1, "61% F 2p, 22% Ga 4s"], [16.5, 60.4, 1, "56% F 2p, 27% Ga 4s"], [24.1, 57.2, 1, "77% Br 4s"], [24.4, 67.8, 1, "74% Br 4s"], [27.8, 347.2, 9, "98% Ga 3d"], [27.9, 305.1, 1, "87% Ga 3d"], [35.4, 108.2, 2, "88% F 2s"], [106.6, 165.6, 6, "100% Ga 3p", "DFT's"], [157.5, 87.9, 2, "100% Ga 3s", "DFT's"], [672.8, 1012.9, 2, "100% F 1s", "DFT's"]], "BEB_cross_section_Å²": {"10 eV": 0.0355, "12 eV": 0.344, "15 eV": 1.42, "20 eV": 3.3, "30 eV": 5.68, "50 eV": 7.66, "70 eV": 8.13, "100 eV": 8.0, "200 eV": 6.65, "500 eV": 4.2, "1000 eV": 2.67}, "its_peak": {"eV": 77, "Å²": 8.15}, "BEB_rate_coefficient_for_Maxwellian_electrons_m³_per_s": {"kT = 2 eV": 2.2e-16, "kT = 3 eV": 1.8e-15, "kT = 5 eV": 1.2e-14, "kT = 10 eV": 5.8e-14}, "agreement": "Its first level, at 9.50 eV, is 1% below ωB97M-V's vertical ionisation energy without its spin–orbit shift. Its peak is 10% above that on Hartree–Fock's levels, and its rate at kT = 3 eV is 14% above theirs."}, "in_ωB97M-V": {"dipole_moment_D": 2.12, "mean_polarisability_Å³": 7.98}, "atoms_in_ωB97X-D3(BJ)_Å": "Ga 0.000 0.000 0.000; F -0.358 0.958 1.435; Br 2.209 -0.347 -0.533", "run_times": ["ωB97X-D3(BJ) relaxations of a neutral species, with its vibrations, and its single points in four functionals and with spin–orbit coupling, and its ions at that structure, its Hartree–Fock orbitals and its dipole in small fields, in PySCF (3 atoms): 190 s on 4 vCPUs (AMD EPYC).", "ωB97X-D3(BJ) single points of a neutral and its cation, with the neutral's Hartree–Fock orbitals and G0W0 levels, in PySCF (3 atoms): 58 s on 4 vCPUs (AMD EPYC)."]}